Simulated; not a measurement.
{"formula": "BaCa2MgSi2O8", "space_group": "P-3", "property": "band gap's change with temperature", "method": {"name": "the non-adiabatic theory of Allen, Heine and Cardona, with r²SCAN's electrons and harmonic phonons from displaced atoms in a supercell, and a learned potential's thermal expansion", "program": "VASP 6.6.1, with our DFT code for the Born charges, the electronic permittivity and the expansion's effect on the gap; UPET 0.3.1 for the learned potentials; phonopy 4.13.0 to test the phonons; and our own scripts for the force constants, the longest polar waves, Fröhlich's estimate and the expansion", "known_error": "In our tests on tetrahedral group IV, III–V and II–VI semiconductors, 12 slopes near 300 K were typically 12% off measurement, mostly too gentle, and 15 zero-point shifts 40% off (most against the values in Miglio et al., arXiv:2011.12765), mostly too large in size, but other crystals may err far more: in LiH the method missed nearly all of the gap's measured fall from 0 to 300 K."}, "notes": ["Each shift, and each change of the cell, is from the static crystal, whose atoms are at rest. A band edge's shift is positive upward in energy. The edges' wave vectors are the ground state's, and a real or warm crystal may order its valleys otherwise. Excitons, spin–orbit coupling and the phonons' anharmonicity are left out.", "The thermal expansion is by the quasi-harmonic approximation to first order, in the learned potential PET-OMAD, on a structure that the potential relaxed and DFT didn't. Its strains are put on the cell that is given, and DFT gives their effect on the gap.", "Such potentials' expansions are typically 10 to 20% off measurement, and sometimes far more, and they often err on which axis expands more.", "The phonons were calculated in one supercell, of 84 atoms and with one wave vector for its electrons, and interpolated to a mesh of 14×14×12, with a correction for longer polar waves.", "A broadening of the levels by 20 meV leaves the polar phonons' part of the slope unsure by about 20%, and usually too steep.", "Fröhlich's binding, αħω, is what the field of the polar phonons alone would give a carrier at its band edge, and is only for comparison. Its mass is the square of the mean of √m over directions and over the edge's bands, a polar phonon's energy from the edge.", "A band edge's k is in the reciprocal vectors of the cell that is given.", "The gap at 300 K is the ground state's gap plus the shift, so it has that gap's error.", "The remaining notes are on the crystal's structure and ground state.", "The gap in r²SCAN is typically 20 to 30% too narrow, by our tests."], "caution": "Some of these results are doubtful; see the notes after them.", "structure": {"cell": {"a": 5.425, "c": 6.8}, "sites": [["Ba", "1a", 0, 0, 0], ["Ca", "2d", "1/3", "2/3", 0.3407], ["Mg", "1b", 0, 0, 0.5], ["Si", "2d", "1/3", "2/3", 0.7727], ["O", "2d", "1/3", "2/3", 0.0085], ["O", "6g", 0.1163, 0.3544, 0.6752]], "relaxed_in": "r²SCAN", "starting_structure": "a measured one from the Crystallography Open Database"}, "values": {"slope_at_300_K_meV_per_K": -1.5, "zero_point_shift_meV": -764, "shift_at_300_K_meV": -1029, "change_from_0_to_300_K_meV": -265, "band_gap_at_300_K_in_r²SCAN_eV": 4.99, "by_vibrations_at_a_fixed_lattice": {"slope_at_300_K_meV_per_K": -1.24, "zero_point_shift_meV": -699, "shift_at_300_K_meV": -913}, "by_thermal_expansion": {"slope_at_300_K_meV_per_K": -0.26, "zero_point_shift_meV": -65, "shift_at_300_K_meV": -116}, "valence_edge_at_a_fixed_lattice": {"at": "a point near k = (0.33, 0.32, 0.04)", "slope_at_300_K_meV_per_K": 0.74, "zero_point_shift_meV": 459, "shift_at_300_K_meV": 592}, "conduction_edge_at_a_fixed_lattice": {"at": "Γ", "slope_at_300_K_meV_per_K": -0.5, "zero_point_shift_meV": -239, "shift_at_300_K_meV": -321}, "frohlich_coupling": {"hole": 9.4, "electron": 2.5}, "frohlich_binding_meV": {"hole": 536, "electron": 144}, "frohlich_mass_m_e": {"hole": 5.9, "electron": 0.43}, "mean_electronic_permittivity": 3.1, "mean_static_permittivity": 12.4, "mean_polar_phonon_meV": 58, "mean_phonon_meV": 51, "rms_displacement_along_one_axis_pm": {"O": {"0 K": 5.9, "300 K": 9.0}, "Mg": {"0 K": 4.8, "300 K": 7.0}, "Si": {"0 K": 4.0, "300 K": 6.2}, "Ca": {"0 K": 4.9, "300 K": 8.5}, "Ba": {"0 K": 3.7, "300 K": 8.7}}, "volume_change_in_a_learned_potential_percent": {"0 K": 0.88, "300 K": 1.56}, "axes_change_at_300_K_in_a_learned_potential_percent": {"a": 0.51, "c": 0.53}}, "ground_state": {"method": "r²SCAN", "program": "our DFT code", "energy_above_hull_meV_per_atom": 0, "band_gap_eV": 6.01, "magnetic_order": "none"}, "notes_on_the_results": {"notes": ["A second learned potential, PET-MAD, gives its own expansion, likewise of a structure that it relaxed, which moves the gap by −67 meV at 0 K and −112 meV at 300 K, with a slope of −0.245 meV/K.", "Halving that mesh moves the shifts at 0 and 300 K by 26 and 14 meV, and the slope by 0.08 meV/K.", "A hole couples so strongly that it may well trap itself, which this theory leaves out.", "The valence edge's shift was taken 0.09 Å⁻¹ from it, at the nearest point that the sums' meshes hold, which makes it less sure.", "In VASP's runs for the vibrations, the gap between the wave vectors of the ground state's edges is 6.01 eV before any shift.", "The remaining notes are on the crystal's structure and ground state.", "Learned potentials relaxed some other structures of this formula and put them higher, and DFT didn't calculate them, so one may still be lower."]}, "run_times": {"this_property": ["Our DFT code, r²SCAN single point, 8 runs (14 atoms): from 8 s (72 k-points) to 21 s (294 k-points) on 4 vCPUs (Intel Xeon), summing to 2.3 min.", "Our DFT code, r²SCAN DFPT permittivity and Born charges with their ground state (14 atoms, 72 k-points, further k-points of its own for the field's response): 7 s on 16 vCPUs (AMD EPYC).", "The learned potential PET-OMAD, relaxation, and quasi-harmonic phonons in supercells (14-atom unit cell): 2.1 min on 4 vCPUs (AMD EPYC).", "Our DFT code, r²SCAN single point with band energies, 8 runs (14 atoms, 72 k-points): from 11 s (bands at 1 k-point) to 20 s (bands at 57 k-points) on 4 vCPUs (Intel Xeon), summing to 2.2 min.", "The learned potential PET-MAD, relaxation, and quasi-harmonic phonons in supercells (14-atom unit cell): 1.7 min on 4 vCPUs (Intel Xeon)."]}}